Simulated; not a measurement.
{"formula": "RhSi3P3", "space_group": "P2_1", "property": "Pockels effect", "method": {"name": "r²SCAN perturbation theory for χ⁽²⁾, the Raman tensors, the Born charges and the vibrations at Γ, in a clamped cell at 0 K and at low optical frequency", "program": "The DFT code, with our own scripts for combining those by Veithen, Gonze and Ghosez's formula", "known_error": "In our tests on three crystals whose gaps in r²SCAN are under 1.5 eV, CdSe's r was 0.9 times the measured one, GaAs's 1.4 times, and CuCl's had the wrong sign."}, "notes": ["r is in Voigt's notation, with x, y and z along a, b and c. Symmetry gives the entries that aren't listed, and all change sign in the inverted crystal.", "Each largest value is over all polarisations of the light and directions of the field. The field's sense, which isn't given, is the one that makes r positive, and its parts' signs follow that.", "A field E changes the refractive index n by −n³rE/2.", "The electrons' and the ions' parts are given for the six largest entries only.", "The remaining notes are on the crystal's structure and ground state.", "The gap in r²SCAN is typically 20 to 30% too narrow, by our tests."], "caution": "The crystal's structure or ground state is in some doubt; see the notes after the results.", "values": {"largest_r_pm_per_V": 0.94, "largest_n3r_pm_per_V": 53.7, "largest_n3r_over_the_permittivity_along_the_field_pm_per_V": 2.98, "of_the_largest_r": {"light_polarised": "along b", "field": "along b", "electrons_part_pm_per_V": 0.89, "ions_part_pm_per_V": 0.05, "clamped_permittivity_along_the_field": 18.0, "vibrations_that_give_most": [{"frequency_cm-1": 198, "part_pm_per_V": -0.15, "kinetic_energy": "45% on Si, 41% on P and 14% on Rh"}, {"frequency_cm-1": 442, "part_pm_per_V": 0.11, "kinetic_energy": "54% on Si and 45% on P"}, {"frequency_cm-1": 350, "part_pm_per_V": 0.1, "kinetic_energy": "65% on Si and 28% on P"}]}, "r_pm_per_V": {"r22": -0.94, "r41": -0.48, "r63": -0.43, "r52": -0.42, "r12": 0.14, "r32": 0.12, "r43": 0.08, "r61": -0.03}, "electrons_parts_pm_per_V": {"r22": -0.89, "r41": -0.42, "r63": -0.44, "r52": -0.42, "r12": 0.08, "r32": 0.09}, "ions_parts_pm_per_V": {"r22": -0.05, "r41": -0.07, "r63": 0.0, "r52": 0.0, "r12": 0.06, "r32": 0.03}, "refractive_indices_for_light_polarised": {"at θ = 82° from z and φ = 0° from x": 3.825, "along b": 3.85, "at θ = 8° from z and φ = 180° from x": 3.921}}, "structure": {"cell": {"a": 6.065, "b": 5.865, "c": 13.061, "beta": 90.02}, "sites": [["Rh", "2a", 0.012, 0, 0.3795], ["Rh", "2a", 0.4849, 0.0705, 0.8796], ["Si", "2a", 0.0626, 0.531, 0.9299], ["Si", "2a", 0.0849, 0.3751, 0.4515], ["Si", "2a", 0.1604, 0.5019, 0.1821], ["Si", "2a", 0.3739, 0.9655, 0.715], ["Si", "2a", 0.3719, 0.9456, 0.4279], ["Si", "2a", 0.4683, 0.9487, 0.1727], ["P", "2a", 0.0305, 0.1123, 0.6747], ["P", "2a", 0.1133, 0.1436, 0.9267], ["P", "2a", 0.1304, 0.1136, 0.2111], ["P", "2a", 0.3589, 0.5785, 0.6814], ["P", "2a", 0.4034, 0.6869, 0.9476], ["P", "2a", 0.4386, 0.5535, 0.4301]], "relaxed_in": "r²SCAN", "starting_structure": "a guess, made by putting other elements into another crystal's structure, and relaxing or resizing it with learned potentials"}, "ground_state": {"method": "r²SCAN", "program": "dft", "energy_above_hull_meV_per_atom": 26, "magnetic_order": "none"}, "notes_on_the_results": {"notes": ["The electrons' response keeps r²SCAN's own gap, which is about 1.5 eV on its k-mesh, though a mesh can miss the band edges. The cell is clamped, as above its acoustic resonances, so the part that a piezoelectric strain adds is left out.", "The product n³r is largest for about the same light and field as r.", "The ratio of n³r to the clamped permittivity along the field is largest for about the same light and field as r.", "The remaining notes are on the crystal's structure and ground state.", "The crystal lies 26 meV per atom above another structure of this formula, one from our own calculations in space group Cm."]}, "run_times": {"this_property": ["r²SCAN DFPT Raman tensors and χ⁽²⁾ with their ground state (28 atoms, 32 k-points, 108-point k-mesh for the density and further k-points of its own for the field's response): 28 min on 16 vCPUs (Intel Xeon).", "r²SCAN DFPT Γ-point phonons, permittivity and Born charges with their ground state (28 atoms, 32 k-points, further k-points of its own for the field's response): 7.0 min on 16 vCPUs (Intel Xeon).", "Together these used 9.3 vCPU-hours."]}}